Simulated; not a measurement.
{"formula": "CaTiO3", "space_group": "Pnma", "property": "band gap", "method": {"name": "HSE06, without phonons or spin–orbit coupling, but for the values that name the coupling", "program": "dft", "known_error": "In our tests on 25 oxides of early transition metals to which it gave 2 to 4 eV, HSE06 missed the measured gap, mostly an edge of absorption, by 0.4 eV on average, and was usually too wide."}, "values": {"band_gap_eV": 3.92, "gap_type": "direct", "valence_top_at": "Γ", "conduction_bottom_at": "Γ", "least_direct_gap_eV": 3.92, "band_gap_with_spin_orbit_eV": 3.9}, "measured": ["The measured band gap is 3.5 eV, at an unstated temperature, taken here to be of the form with space group Pnma (quoted by Rödel et al., arXiv:1705.10755, 2017).", "A measured gap includes the effects of vibrations and of spin–orbit coupling, which usually narrow it, and an optical one is lower again by the exciton's binding. Where the gap is indirect, a value that isn't said to be direct or indirect may be the lowest direct gap.", "Measured: band gap 3.5 eV (approximate value).", "Measured: band gap 3.4 eV (n-type).", "Measured: band gap 3.2 eV (powder, 295 K, UV-vis absorption).", "Measured: smallest direct gap 3.5 eV (orthorhombic perovskite, Gamma-Gamma, approximate)."], "structure": {"cell": {"a": 5.451, "b": 7.624, "c": 5.362}, "sites": [["Ca", "4c", 0.0419, 0.25, 0.4912], ["Ti", "4a", 0, 0, 0], ["O", "4c", 0.481, 0.25, 0.5768], ["O", "8d", 0.21, 0.5403, 0.7094]], "relaxed_in": "r²SCAN", "starting_structure": "a measured one from the Crystallography Open Database"}, "ground_state": {"method": "r²SCAN", "program": "dft", "energy_above_hull_meV_per_atom": 0, "band_gap_eV": 2.83, "magnetic_order": "none"}, "notes_on_the_results": {"notes": ["The gap with spin–orbit coupling is HSE06's, less the 0.02 eV that the coupling takes from the gap in r²SCAN on this structure."]}, "run_times": {"this_property": ["HSE06 single point with band energies (20 atoms, 54 k-points, bands at 3 k-points): 2.8 min on 16 vCPUs (Intel Xeon).", "r²SCAN+SOC single point with band energies (20 atoms, 36 k-points, with a search for the band edges): 3.9 min on 16 vCPUs (Intel Xeon).", "Together these used 1.8 vCPU-hours.", "Of these, the runs added for a study of the band edges with spin–orbit coupling used 62 vCPU-minutes."]}}